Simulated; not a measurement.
{"formula": "TiVMn2", "space_group": "P4/mmm", "property": "dilute substitutional solute", "of": {"solute": "Al"}, "method": {"name": "r²SCAN supercell, relaxed in a fixed cell and corrected for its strain", "program": "dft", "known_error": "In pure non-magnetic metals, plain r²SCAN missed 22 measured heats of solution by 0.13 eV on average and up to 0.5, 32 changes of volume by 0.6 Å³ and up to 3.8, with transition metals' the worst, and 18 bindings with a vacancy by 0.07 eV and up to 0.2, and all three heats at saturation were 0.3 to 0.7 eV too high; no compound was checked; no magnet was checked in this functional."}, "notes": ["The remaining notes are on the crystal's structure and ground state.", "r²SCAN can give a metal moments that are too large, or that the real one lacks, and can choose the wrong order."], "structure": {"cell": {"a": 2.973, "c": 6.077}, "sites": [["Ti", "1a", 0, 0, 0], ["V", "1b", 0, 0, 0.5], ["Mn", "2h", 0.5, 0.5, 0.2622]], "relaxed_in": "r²SCAN", "starting_structure": "a calculated one from the Open Quantum Materials Database"}, "values": {"replaces": "V", "heat_of_solution_from_its_element_eV": -0.84, "chemical_potential_of_the_replaced_atom_for_that_heat_from_its_element_eV": -0.41, "heat_of_solution_at_saturation_eV": 0.16, "change_of_volume_Å3_per_solute_atom": 5.5}, "ground_state": {"method": "r²SCAN", "program": "dft", "energy_above_hull_meV_per_atom": 6, "magnetic_order": "ferrimagnetic"}, "notes_on_the_results": {"notes": ["One atom of Al took the place of one of V or Ti or Mn in a ferrimagnetic supercell of 64 atoms that repeats every 10.4 Å, and the atoms were relaxed in the fixed cell. Each of three unlike sites was calculated.", "Its heat of solution on V is −0.84 eV, counted from fcc Al (space group Fm-3m), so dissolving it gives off heat. That is for the growth of the host that favours the solute most, with a chemical potential, counted from the element at 0 K, of −0.41 eV for V, in equilibrium with solid Ti₂VMn₃ from Alexandria, solid TiV₂Mn₃ from OQMD and solid TiMn₂ from the Materials Project. The heat would be −0.73 eV on Ti and −0.27 eV on Mn, in the growth that favours each. So those differences needn't be site preferences. The Al prefers the site of V to that of Ti by 0.11 eV where the host is grown poorest in V or Ti or Mn. At saturation the heat on V is 0.16 eV, with chemical potentials, counted from the elements at 0 K, of −1.00 eV for Al and −0.41 eV for V, in equilibrium with solid Ti₂VMn₃ from Alexandria, solid TiV₂Mn₃ from OQMD, solid TiMn₂ from the Materials Project and solid Ti₂MnAl from the Materials Project. That heat depends on how stable solid Ti₂VMn₃ and solid TiV₂Mn₃ really are, for which only a predicted structure was used. The higher the heat at saturation, the less dissolves.", "With the Al on V, relaxing moves the nearest atoms: 8 Mn by 0.03 Å outwards; 4 V by 0.04 Å inwards; 2 Ti by 0.03 Å inwards. The Al stays on the site, and as nearest neighbours has 8 Mn at 2.58 Å, 4 V at 2.93 Å and 2 Ti at 3.01 Å. By the cell's stress and the host's bulk modulus, each atom of Al would swell the crystal by 5.5 Å³, or 41% of a mean atom's volume. The Al has next to no moment. It changes the crystal's net moment by +2.73 μB.", "On Ti the Al would change the volume by −2.1 Å³, has a moment of 0.12 μB against the host's, and has 8 Mn at 2.63 Å, 4 Ti at 2.95 Å and 2 V at 3.00 Å. On Mn it would change the volume by +9.2 Å³, has next to no moment, and has 4 V at 2.60 Å, 4 Ti at 2.70 Å and 5 Mn at 2.82 to 2.95 Å.", "No site between the atoms was calculated. Each cell was relaxed again after the Al had been pushed 0.3 Å off its place, so that no symmetry could hold it. That gained no more than 0.02 eV. A lower form may still have been missed. Zero-point motion and the entropy of vibrations are left out."]}, "run_times": {"this_property": ["Choice of a supercell: 3 s on 16 vCPUs (AMD EPYC).", "r²SCAN single point, 3 runs (4 atoms, 3,072 k-points, spin-polarised): 33 to 38 s each on 4 vCPUs (Intel Xeon), summing to 1.8 min.", "r²SCAN single point, 3 runs (64 atoms, 192 k-points, spin-polarised): 3.7 to 4.8 min each on 16 vCPUs (Intel Xeon), summing to 13 min.", "r²SCAN relaxation in a fixed cell, 9 runs (64 atoms, 3×3×3 k-mesh, spin-polarised): from 52 s to 9.7 min (both of those: 5 steps) on 16 vCPUs, summing to 32 min.", "Together these used 12 vCPU-hours.", "Its runs, timed or not, include those on the perfect crystal, but not any shared ones behind its elements' energies and its competing phases."]}}